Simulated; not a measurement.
{"formula": "Li3NpTi2S6", "space_group": "P-1", "property": "magnetic ground state among collinear orders", "method": {"name": "r²SCAN", "program": "dft", "known_error": "On compounds of Ce, Yb and the actinides in our tests, it told rightly whether a magnet has a net moment or is an antiferromagnet in 29 of 41, and gave moments to 30 of 43 that have no magnetic order."}, "notes": ["The moments are spins alone, and a site's is that within a sphere whose radius is about 0.4 of its atom's shortest bond.", "A label such as Np2 counts that element's sites, in the structure's order.", "The values with spin–orbit coupling rest on a further run, with no atom moved and the spins started along c. All the others leave it out. A small change in an actinide's spin doesn't show that the coupling matters little.", "The polarisation is averaged over about 0.1 eV.", "A partly filled 5f shell has several states in r²SCAN, and a calculation can end in one that is up to 0.1 eV per atom above the lowest, with another gap and another ranking of the magnetic orders. An order of the 5f electrons can distort a crystal far more here than it really does: in our tests it strained a cubic one by 3.5%.", "The moments on neptunium are the spins alone, without the orbital moment, which opposes the spin and is usually as large or larger. The real moments on neptunium, and their order, may be quite different, or they may vanish.", "r²SCAN can give a metal moments that are too large, or that the real one lacks, and can choose the wrong order."], "caution": "Some of these results are doubtful; see the notes after them.", "structure": {"cell": {"a": 6.427, "b": 7.435, "c": 9.763, "alpha": 77.84, "beta": 77.67, "gamma": 73.69}, "sites": [["Li", "1a", 0, 0, 0], ["Li", "1h", 0.5, 0.5, 0.5], ["Li", "2i", 0.0073, 0.3361, 0.6621], ["Li", "2i", 0.4895, 0.1638, 0.8401], ["Np", "1c", 0, 0.5, 0], ["Np", "1f", 0.5, 0, 0.5], ["Ti", "2i", 0.0092, 0.1587, 0.343], ["Ti", "2i", 0.4906, 0.6558, 0.8417], ["S", "2i", 0.2269, 0.8347, 0.4201], ["S", "2i", 0.2357, 0.9797, 0.7581], ["S", "2i", 0.243, 0.3378, 0.4014], ["S", "2i", 0.258, 0.5158, 0.7413], ["S", "2i", 0.2637, 0.1644, 0.1005], ["S", "2i", 0.2729, 0.6627, 0.0834]], "relaxed_in": "r²SCAN", "starting_structure": "a calculated one from the Alexandria database"}, "values": {"magnetic_order": "ferromagnetic", "kind_of_order_is_decided_in_this_method": false, "net_moment_μB_per_formula_unit": 6.0, "magnetisation_T": 0.32, "site_moments_μB": {"Np2": 3.39, "Np1": 3.39, "Ti1": 0.87, "Ti2": 0.87, "S4": -0.03, "S3": -0.03, "S6": -0.03, "S1": -0.03}, "spin_polarisation_at_fermi_level_percent": 100, "whole_band_gap_of_the_insulating_spin_eV": 2.18, "with_spin_orbit": {"sizes_of_spin_moments_μB": {"Np": 3.21, "Ti": 0.89}, "net_spin_moment_μB_per_formula_unit": 5.87}, "without_it_on_the_same_k_points": {"sizes_of_spin_moments_μB": {"Np": 3.39, "Ti": 0.87}, "net_spin_moment_μB_per_formula_unit": 6.0}, "list_of_orders": [{"order": "spins opposed in none of the Ti–Ti pairs at 3.67 Å, all at 6.46 Å and all of the Np–Np pairs at 6.47 Å", "energy_meV_per_magnetic_atom": -2.4}, {"order": "parallel spins", "energy_meV_per_magnetic_atom": 0}, {"order": "spins opposed in half of the Ti–Ti pairs at 3.67 Å, 3/4 at 6.46 Å and all of the Np–Np pairs at 6.47 Å", "energy_meV_per_magnetic_atom": 25}, {"order": "spins opposed in all of the Ti–Ti pairs at 3.67 Å, half at 6.46 Å and none of the Np–Np pairs at 6.47 Å", "energy_meV_per_magnetic_atom": 29}, {"order": "Np opposed to Ti (2.5 μB on Np)", "energy_meV_per_magnetic_atom": 99}]}, "ground_state": {"method": "r²SCAN", "program": "dft", "energy_above_hull_meV_per_atom": 43}, "notes_on_the_results": {"notes": ["By their coarse meshes of k-points, the list's energies can be several meV off.", "The crystal's relaxation began in space group C2/m with 12 atoms in the primitive cell, and didn't keep that symmetry.", "The magnetic order is undecided, since an order that lay near or below parallel spins in rougher runs has no final run on this structure. The values are for the lowest that has one.", "This is the lowest state found from 15 collinear starts. The list's distances and energies, per Np or Ti atom, are from rougher runs with fewer k-points, on the structure to which parallel spins first relaxed. With the two compared states relaxed and with the full k-points, the best other state (spins opposed in half of the Ti–Ti pairs at 3.67 Å, 3/4 at 6.46 Å and all of Np–Np at 6.47 Å) lies 16.4 meV per Np or Ti atom higher. The list leaves out further states, from +26 up.", "Parallel spins gain 19.3 meV per Np or Ti atom by a distortion that changes the crystal's symmetry, to which an opposed order led. Much of that gain may come from another filling of the f orbitals, and not from the atoms' moves.", "Another order, which lay 2.4 meV per Np or Ti atom below parallel spins in the rougher runs, has no final run on this state's structure. So their lead may be smaller.", "It is a half-metal, with its gap in the minority spin. r²SCAN puts the filled 5f levels of neptunium too high and the empty ones too low, which can close a gap, and then makes its magnetic order and spin polarisation unreliable.", "The ground state's bands, in r²SCAN, touch or overlap only slightly, and that functional can close a real gap."]}}